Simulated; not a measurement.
{"subject": "Segregation of C to the coincidence interface of Cu(111) with Si-terminated 3C-SiC(111)", "series": ["Guests at the coincidence interface of Cu(111) with Si-terminated 3C-SiC(111), in which the guest changes", "C at the interfaces of Cu (fcc), in which the other material or the faces that meet changes"], "method": "Plane-wave PAW r²SCAN, at a cutoff of 450 eV, with no spin–orbit coupling, zero-point energy or entropy. The periodic cell has 163 sites and one guest for every 0.72 nm² of the interface, 9.1 Å from its images. Its size is fixed, and its second interface, whose atoms are held, is 14.4 Å away across the Cu. The learned potential PET-MAD proposed forms at the interface from 154 starts. r²SCAN relaxed 18 of those forms, mostly the likeliest to be lowest. The perfect crystal, in a cell of 108 sites, was searched likewise. The starts had the guest both on sites and in holes, and an atom that it replaces goes to the perfect crystal. A guest beside a vacancy wasn't tried, and a large one may lie lower there. Nor was it tried on the sites of the SiC or inside that, where it may lie lower. Relaxations ran to 0.015 eV/Å, looser than the program's default, on 6 k-points with a Gaussian smearing of 0.25 eV. Each energy is a single point on 34 k-points, at a smearing of 0.15 eV, with a search for lower electronic states, extrapolated to no smearing. In those the program solves a few k-points and interpolates to the rest, which isn't its default, and the search's trials take a coarser mesh. The other cells' meshes are about as dense. The other methods are such single points on r²SCAN's lowest structures, scaled to their own volume of Cu: PBEsol (390 eV, lengths × 0.9964) and RPBE (390 eV, lengths × 1.0269). Neighbours are an element's atoms up to 1.25 times as far as its nearest. A segregation energy is a form's energy less that of the guest's lowest form in the perfect crystal, so a negative one means that the interface binds it. Whether the guest would dissolve or precipitate isn't tested.", "known_errors": "In our tests on 6 cases at interfaces, twice the area moved the lowest segregation energy by 0.04 eV on average (8% of the mean size, and at most 0.11 eV), and the change in the work of separation by 0.07 eV on average (8% of the mean size, and at most 0.18 eV). Harder searches on other potentials found a form over 0.05 eV lower, in the bulk or at the interface, in none of 20 random cases, and on the faces in 4 of 20. None of those tests had a compound wire or SiO2. ", "lab_check": "Too few measurements could be compared to pass or fail our segregation energies at interfaces. Against the only one, a loosely measured enthalpy at Al's interface with Al₂O₃, r²SCAN bound the guest too weakly, by 57% of the measured size.", "clean_interface": {"method": "r²SCAN", "surface_cells_of_wire_and_partner": [13, 9], "angle_between_their_shortest_lattice_vectors_deg": 13.9, "wire_strain_percent": 0, "partner_principal_strains_percent": [-1.4, -1.4], "wire_thickness_A": 14.4, "partner_thickness_A": 10.3, "wire_atoms_in_a_full_layer": 13, "wire_atoms_added_at_the_interface": 0, "wires_outer_layers": [{"atoms": 13, "spacing_from_the_partners_first_layer_A": 2.2}], "pairs_across_the_interface": {"Cu-C": {"shortest_A": 2.81}, "Cu-Si": {"shortest_A": 2.33, "within_2.92_A": {"pairs_per_nm2": 26.4, "mean_A": 2.55}}}, "work_of_separation_J_m2": 3.3, "work_of_parting_one_layer_within_the_wire_J_m2": 2.95, "found_by": "learned potentials' searches over translations and the number of the wire's atoms, with the lowest forms relaxed in r²SCAN. The orientation and termination were chosen, and the interface was kept sharp."}, "in_the_perfect_crystal": [{"form": "interstitial", "r²SCAN": {"nearest_site_of_the_clean_cell_A": 1.79, "guest_to_neighbours_A": {"Cu": [1.9, 1.9, 1.91, 1.91, 1.91, 1.91]}, "guest_Voronoi_volume_A3": 6.9, "largest_move_of_the_host_A": 0.12, "guest_Bader_charge_e": -1.01, "guest_Hirshfeld_moment_muB": 0.0}, "PBEsol": {"guest_Hirshfeld_moment_muB": 0.0}, "RPBE": {"guest_Hirshfeld_moment_muB": 0.0}}, {"form": "off its site, with one Cu site left empty 1.6 Å away", "r²SCAN": {"site_without_the_guest": {"neighbours": "12 Cu at a mean 2.53 Å", "Voronoi_volume_A3": 11.4}, "guest_off_that_site_A": 1.55, "guest_to_neighbours_A": {"Cu": [1.89, 1.89, 1.89, 1.89, 2.04]}, "guest_Voronoi_volume_A3": 9.7, "largest_move_of_the_host_A": 0.09, "guest_Bader_charge_e": -0.89, "guest_Hirshfeld_moment_muB": 0.0, "above_the_lowest_eV": 1.0}}], "at_the_interface": [{"form": "interstitial, 0.7 Å from the plane", "such_places_per_nm2": 1.39, "r²SCAN": {"nearest_site_of_the_clean_cell_A": 1.49, "guest_to_neighbours_A": {"Si": [1.85], "Cu": [1.87, 1.87, 1.87, 2.27]}, "guest_Voronoi_volume_A3": 8.8, "largest_move_of_the_host_A": 0.38, "guest_Bader_charge_e": -1.45, "guest_Hirshfeld_moment_muB": 0.0, "segregation_energy_eV": -0.48}, "PBEsol": {"guest_Hirshfeld_moment_muB": 0.0}, "RPBE": {"guest_Hirshfeld_moment_muB": 0.0}}, {"form": "interstitial, 2.2 Å from the plane", "such_places_per_nm2": 4.17, "r²SCAN": {"nearest_site_of_the_clean_cell_A": 1.69, "guest_to_neighbours_A": {"Cu": [1.89, 1.9, 1.9, 1.9, 1.91, 1.91]}, "guest_Voronoi_volume_A3": 6.9, "largest_move_of_the_host_A": 0.23, "guest_Bader_charge_e": -1.06, "guest_Hirshfeld_moment_muB": 0.0, "segregation_energy_eV": -0.34}}, {"form": "interstitial, 0.6 Å from the plane", "such_places_per_nm2": 4.17, "r²SCAN": {"nearest_site_of_the_clean_cell_A": 1.19, "guest_to_neighbours_A": {"Cu": [1.82, 1.87, 2.01], "Si": [1.84]}, "guest_Voronoi_volume_A3": 8.9, "largest_move_of_the_host_A": 0.66, "guest_Bader_charge_e": -1.45, "guest_Hirshfeld_moment_muB": 0.0, "segregation_energy_eV": -0.27}}, {"form": "interstitial, on the plane", "such_places_per_nm2": 4.17, "r²SCAN": {"nearest_site_of_the_clean_cell_A": 1.6, "guest_to_neighbours_A": {"Cu": [1.91, 1.93, 1.93], "Si": [2.01, 2.06, 2.23], "C": [2.61, 2.71, 2.74]}, "guest_Voronoi_volume_A3": 8.5, "largest_move_of_the_host_A": 0.33, "guest_Bader_charge_e": -1.69, "guest_Hirshfeld_moment_muB": 0.0, "segregation_energy_eV": -0.26}}, {"form": "interstitial, 0.7 Å from the plane", "such_places_per_nm2": 4.17, "r²SCAN": {"nearest_site_of_the_clean_cell_A": 1.06, "guest_to_neighbours_A": {"Cu": [1.83, 1.86, 1.95], "Si": [1.84]}, "guest_Voronoi_volume_A3": 8.9, "largest_move_of_the_host_A": 0.82, "guest_Bader_charge_e": -1.44, "guest_Hirshfeld_moment_muB": 0.0, "segregation_energy_eV": -0.25}}, {"form": "interstitial, 2.2 Å from the plane", "such_places_per_nm2": 4.17, "r²SCAN": {"nearest_site_of_the_clean_cell_A": 1.52, "guest_to_neighbours_A": {"Cu": [1.88, 1.89, 1.9, 1.92, 1.92, 1.92]}, "guest_Voronoi_volume_A3": 6.9, "largest_move_of_the_host_A": 0.4, "guest_Bader_charge_e": -1.04, "guest_Hirshfeld_moment_muB": 0.0, "segregation_energy_eV": -0.12}}, {"form": "in place of Cu, 0.8 Å from the plane", "such_places_per_nm2": 4.17, "r²SCAN": {"site_without_the_guest": {"neighbours": "1 Si at a mean 2.38 Å, 9 Cu at a mean 2.53 Å and 3 C at a mean 3.47 Å", "Voronoi_volume_A3": 12.3}, "guest_off_that_site_A": 1.0, "guest_to_neighbours_A": {"Si": [1.9], "Cu": [1.95, 2.06, 2.08, 2.23]}, "guest_Voronoi_volume_A3": 10.6, "largest_move_of_the_host_A": 0.42, "guest_Bader_charge_e": -1.46, "guest_Hirshfeld_moment_muB": 0.0, "segregation_energy_eV": -0.11}}, {"form": "interstitial, 2.0 Å from the plane", "such_places_per_nm2": 1.39, "r²SCAN": {"nearest_site_of_the_clean_cell_A": 1.78, "guest_to_neighbours_A": {"Cu": [1.93, 1.93, 1.93, 1.93, 1.93, 1.93]}, "guest_Voronoi_volume_A3": 7.2, "largest_move_of_the_host_A": 0.15, "guest_Bader_charge_e": -1.02, "guest_Hirshfeld_moment_muB": 0.0, "segregation_energy_eV": -0.07}}, {"form": "in place of Cu, 0.8 Å from the plane", "such_places_per_nm2": 4.17, "r²SCAN": {"site_without_the_guest": {"neighbours": "1 Si at a mean 2.39 Å, 9 Cu at a mean 2.53 Å and 4 C at a mean 3.61 Å", "Voronoi_volume_A3": 12.3}, "guest_off_that_site_A": 1.03, "guest_to_neighbours_A": {"Si": [1.9], "Cu": [1.98, 2.09, 2.11, 2.16]}, "guest_Voronoi_volume_A3": 10.6, "largest_move_of_the_host_A": 0.52, "guest_Bader_charge_e": -1.46, "guest_Hirshfeld_moment_muB": 0.0, "segregation_energy_eV": -0.07}}, {"form": "in place of Cu, 0.9 Å from the plane", "such_places_per_nm2": 1.39, "r²SCAN": {"site_without_the_guest": {"neighbours": "1 Si at a mean 2.33 Å and 9 Cu at a mean 2.52 Å", "Voronoi_volume_A3": 11.9}, "guest_off_that_site_A": 0.62, "guest_to_neighbours_A": {"Si": [1.92], "Cu": [2.02, 2.12, 2.15, 2.22]}, "guest_Voronoi_volume_A3": 10.8, "largest_move_of_the_host_A": 0.48, "guest_Bader_charge_e": -1.44, "guest_Hirshfeld_moment_muB": 0.0, "segregation_energy_eV": -0.03}}, {"form": "interstitial, 2.2 Å from the plane", "such_places_per_nm2": 4.17, "r²SCAN": {"nearest_site_of_the_clean_cell_A": 1.65, "guest_to_neighbours_A": {"Cu": [1.9, 1.91, 1.91, 1.91, 1.92, 1.92]}, "guest_Voronoi_volume_A3": 7.0, "largest_move_of_the_host_A": 0.34, "guest_Bader_charge_e": -1.03, "guest_Hirshfeld_moment_muB": 0.0, "segregation_energy_eV": -0.01}}, {"form": "interstitial, 2.1 Å from the plane", "such_places_per_nm2": 4.17, "r²SCAN": {"nearest_site_of_the_clean_cell_A": 1.68, "guest_to_neighbours_A": {"Cu": [1.89, 1.9, 1.9, 1.92, 1.93, 1.95]}, "guest_Voronoi_volume_A3": 7.0, "largest_move_of_the_host_A": 0.25, "guest_Bader_charge_e": -1.02, "guest_Hirshfeld_moment_muB": 0.0, "segregation_energy_eV": 0.01}}, {"form": "interstitial, 0.5 Å from the plane", "such_places_per_nm2": 4.17, "r²SCAN": {"nearest_site_of_the_clean_cell_A": 1.05, "guest_to_neighbours_A": {"Cu": [1.8, 1.87, 2.12, 2.17], "Si": [1.84]}, "guest_Voronoi_volume_A3": 8.9, "largest_move_of_the_host_A": 0.76, "guest_Bader_charge_e": -1.4, "guest_Hirshfeld_moment_muB": 0.0, "segregation_energy_eV": 0.04}}, {"form": "interstitial, 4.2 Å from the plane", "such_places_per_nm2": 4.17, "r²SCAN": {"nearest_site_of_the_clean_cell_A": 1.68, "guest_to_neighbours_A": {"Cu": [1.89, 1.9, 1.9, 1.9, 1.91, 1.93]}, "guest_Voronoi_volume_A3": 6.9, "largest_move_of_the_host_A": 0.23, "guest_Bader_charge_e": -1.01, "guest_Hirshfeld_moment_muB": 0.0, "segregation_energy_eV": 0.06}}, {"form": "interstitial, 4.2 Å from the plane", "such_places_per_nm2": 4.17, "r²SCAN": {"nearest_site_of_the_clean_cell_A": 1.7, "guest_to_neighbours_A": {"Cu": [1.9, 1.9, 1.9, 1.91, 1.92, 1.92]}, "guest_Voronoi_volume_A3": 6.9, "largest_move_of_the_host_A": 0.2, "guest_Bader_charge_e": -1.01, "guest_Hirshfeld_moment_muB": 0.0, "segregation_energy_eV": 0.09}}, {"form": "interstitial, 4.2 Å from the plane", "such_places_per_nm2": 1.39, "r²SCAN": {"nearest_site_of_the_clean_cell_A": 1.77, "guest_to_neighbours_A": {"Cu": [1.9, 1.9, 1.9, 1.91, 1.91, 1.91]}, "guest_Voronoi_volume_A3": 6.9, "largest_move_of_the_host_A": 0.13, "guest_Bader_charge_e": -1.02, "guest_Hirshfeld_moment_muB": 0.0, "segregation_energy_eV": 0.13}}, {"form": "interstitial, 0.6 Å from the plane", "such_places_per_nm2": 1.39, "r²SCAN": {"nearest_site_of_the_clean_cell_A": 1.36, "guest_to_neighbours_A": {"Cu": [1.83, 1.85, 2.05, 2.13], "Si": [1.83]}, "guest_Voronoi_volume_A3": 8.8, "largest_move_of_the_host_A": 0.7, "guest_Bader_charge_e": -1.45, "guest_Hirshfeld_moment_muB": 0.0, "segregation_energy_eV": 0.13}}], "lowest_form": {"segregation_energy_eV": {"r²SCAN": -0.48, "PBEsol": -0.28, "RPBE": -0.43}, "agreement": "The methods agree on the sign. In r²SCAN, PBEsol and RPBE the interface binds the guest. They span 0.20 eV, or 42% of the largest."}, "cohesion": {"method": "The cell is parted between its two materials by 13 Å of vacuum, with a dipole correction, and relaxed. The change in the work of separation is the guest's energy on the faces less that in its lowest form at the interface (Rice and Wang's measure), so a positive one strengthens it and a negative one embrittles it. This is ideal brittle parting, with no plasticity, and it matters only as far as the guest gathers there. r²SCAN relaxed 7 of the potential's forms on the faces. The two materials stay joined at the cell's second interface.", "lab_check": "This sort missed its lab check, of the sign of a guest's effect on adhesion. With the guest in the lowest form that counted on either face, r²SCAN (in some cases r²SCAN+rVV10) had the right sign in 12 of 13 cases where it lowers a measured adhesion, and in 6 of 11 where it raises one (3 of 11 before we found values on oxides' faces unsound, and stopped counting them). With the guest kept on the wire's face those were 9 of 13 and 9 of 11. Most of the measurements are loose, and a bare face can be far more reactive than a real one.", "doubts": ["Some of these results are doubtful; see the notes after them."], "with_the_guest_on_the_face_of_the_wire": {"form": "added, 0.7 Å beneath the outermost plane of the face of Cu", "r²SCAN": {"guest_to_neighbours_A": {"Cu": [1.87, 1.87, 1.87, 1.98, 1.99, 1.99]}, "guest_Voronoi_volume_A3": 7.2, "largest_move_of_the_host_A": 0.26, "guest_Bader_charge_e": -1.01, "guest_Hirshfeld_moment_muB": 0.0, "change_in_work_function_eV": 0.02, "segregation_energy_eV": -0.29}, "PBEsol": {"guest_Hirshfeld_moment_muB": 0.0}, "RPBE": {"guest_Hirshfeld_moment_muB": 0.0}, "change_in_work_of_separation_eV_per_guest": {"r²SCAN": 0.19, "PBEsol": -0.01, "RPBE": 0.22}, "at_this_coverage": {"r²SCAN": {"J_m2": 0.04, "percent_of_the_clean_work": 1.3}}, "agreement": "In r²SCAN and RPBE it raises the work of this parting, which isn't the easiest. In PBEsol the value is within 0.05 eV of zero. They span 0.23 eV, or 105% of the largest."}, "with_the_guest_on_the_face_of_the_other_material": {"form": "added, 0.8 Å beyond the outermost plane of the face of SiC", "r²SCAN": {"guest_to_neighbours_A": {"C": [1.7], "Si": [1.91, 1.91, 1.91]}, "largest_move_of_the_host_A": 0.27, "guest_Bader_charge_e": -1.75, "guest_Hirshfeld_moment_muB": 0.01, "change_in_work_function_eV": -1.08, "segregation_energy_eV": -2.41}, "PBEsol": {"guest_Hirshfeld_moment_muB": 0.01}, "RPBE": {"guest_Hirshfeld_moment_muB": 0.01}, "change_in_work_of_separation_eV_per_guest": {"r²SCAN": -1.93, "PBEsol": -2.25, "RPBE": -1.75}, "at_this_coverage": {"r²SCAN": {"J_m2": -0.43, "percent_of_the_clean_work": -13.0}}, "agreement": "The methods agree on the sign. In r²SCAN, PBEsol and RPBE it lowers the work of separation of the interface. They span 0.50 eV, or 22% of the largest."}, "notes_on_the_results": {"doubts": ["In r²SCAN, PBEsol and RPBE, on the faces, the cell without the guest is magnetic, and the guest can change its moments.", "The clean Cu parts more easily within itself, so this isn't where the joint would break, and its own atoms may also gain by staying on the other face."]}}, "structure": {"about": "The lowest form at the interface, relaxed in r²SCAN, in Å, from the guest outwards. The interface is normal to z.", "cell": [[8.849, 2.189, 0.0], [-6.32, 6.568, 0.0], [0.0, 0.0, 24.691]], "atoms": "C 0.00 0.00 0.00; Si 0.00 0.00 1.85; Cu 0.02 1.81 -0.48; Cu -1.57 -0.89 -0.48; Cu 1.56 -0.92 -0.48; Cu 0.00 0.00 -2.27; Cu -2.47 1.46 -0.46; Cu 2.50 1.41 -0.46; Cu -0.02 -2.88 -0.46; C 0.40 -1.71 2.48; C 1.27 1.21 2.48; C -1.69 0.51 2.48; Si 2.08 -2.17 1.81; Si 0.83 2.89 1.81; Si -2.93 -0.72 1.81; Si 2.97 0.74 1.81; Si -0.85 -2.94 1.81; Si -2.13 2.21 1.81; Cu -2.56 0.01 -2.55; Cu 1.30 2.21 -2.55; Cu -1.28 2.23 -2.54; Cu 1.27 -2.23 -2.55; Cu -1.29 -2.23 -2.54; Cu 2.58 -0.01 -2.54; Cu -1.34 3.71 -0.31; Cu -2.54 -3.02 -0.31; Cu 3.89 -0.70 -0.31; Cu 1.36 3.72 -0.40; Cu -3.90 -0.69 -0.40; Cu 2.55 -3.04 -0.40; C 3.36 -0.97 2.47; C -2.53 -2.43 2.47; C -0.85 3.40 2.47; Si 1.27 1.22 4.37; Si 0.41 -1.71 4.37; Si -1.69 0.50 4.37; Cu -0.01 -1.44 -4.53; Cu 1.26 0.71 -4.53; Cu -1.24 0.73 -4.53; Cu 3.78 -2.17 -2.46; Cu -3.79 2.19 -2.56; C -4.62 -0.24 2.47; C -3.81 2.69 2.46; Cu -5.05 1.46 -0.53; C 1.68 -0.49 5.00; C -1.27 -1.21 5.00; C -0.42 1.71 5.00; Cu 0.01 2.92 -4.57; Cu -2.53 -1.46 -4.57; Cu 2.53 -1.47 -4.57; Si 5.05 -1.46 1.82; Si -5.06 1.46 1.81; Si 3.36 -0.97 4.37; Si -0.85 3.41 4.37; Si -2.53 -2.43 4.37; Cu 5.09 0.00 -2.46; Cu -5.05 0.00 -2.56; Cu -2.53 2.93 -4.59; Cu -1.27 -3.66 -4.58; Cu 3.81 0.72 -4.58; Cu -3.79 0.74 -4.60; Cu 2.54 2.91 -4.60; Cu 1.26 -3.65 -4.60; C 0.83 -3.41 4.99; C 2.53 2.43 4.99; C -3.38 0.98 4.99; Si -4.63 -0.24 4.36; Si -3.80 2.68 4.36; Cu 1.26 -0.73 -6.62; Cu 0.01 1.45 -6.62; Cu -1.27 -0.72 -6.62; C 3.78 -2.67 4.99; C 4.63 0.25 4.99; Cu 5.06 -1.46 -4.54; Si 1.68 -0.49 6.89; Si -0.42 1.70 6.89; Si -1.27 -1.21 6.89; Cu 6.32 -2.22 -2.46; Cu -6.32 2.19 -2.56; Cu 2.52 1.44 -6.63; Cu -0.01 -2.91 -6.63; Cu -2.51 1.46 -6.63; C -6.75 1.93 2.47; C -0.01 0.00 7.53; Cu -1.26 3.65 -6.63; Cu 3.79 -0.74 -6.63; Cu -2.54 -2.92 -6.63; Cu 1.27 3.64 -6.64; Cu 2.52 -2.92 -6.64; Cu -3.79 -0.73 -6.64; Si 2.52 2.43 6.88; Si 0.83 -3.41 6.88; Si -3.38 0.98 6.88; C 2.94 0.73 7.51; C -0.85 -2.92 7.51; C -2.11 2.19 7.51; C 2.10 -2.20 7.51; C 0.84 2.92 7.51; C -2.96 -0.72 7.51; Si -6.75 1.94 4.36; Si 4.63 0.24 6.89; Si 3.79 -2.68 6.89; Cu -5.06 1.46 -6.65; C 6.74 -1.95 4.99; Cu 0.00 0.00 -8.69; Cu 2.52 -0.01 -8.69; Cu -1.28 -2.18 -8.69; Cu -1.25 2.19 -8.69; Cu 1.25 -2.19 -8.69; Cu 1.27 2.18 -8.69; Cu -2.53 0.01 -8.69; C 5.05 -1.46 7.50; C -5.06 1.46 7.50; Si -0.01 0.00 9.43; Cu 3.79 -2.19 -8.68; Cu -3.79 2.19 -8.69; Si 6.74 -1.94 6.89; Si 2.94 0.72 9.41; Si -0.85 -2.91 9.41; Si -2.11 2.19 9.41; Si 2.10 -2.20 9.42; Si 0.84 2.93 9.42; Si -2.97 -0.73 9.42; Cu 5.05 0.00 -8.68; Cu -5.06 0.00 -8.69; C 1.26 1.22 10.05; C 0.42 -1.70 10.05; C -1.70 0.48 10.05; C 3.36 -0.98 9.98; C -0.84 3.40 9.98; C -2.54 -2.43 9.98; Si -5.06 1.46 9.39; Si 5.05 -1.46 9.42; Cu 1.26 0.71 -10.77; Cu -0.03 -1.45 -10.77; Cu -1.25 0.75 -10.77; Cu 6.32 -2.19 -8.68; Cu -6.33 2.19 -8.69; C -3.79 2.66 10.03; C -4.66 -0.24 10.03; Cu 2.50 -1.49 -10.74; Cu 0.03 2.92 -10.74; Cu -2.55 -1.43 -10.74; Cu 3.78 0.71 -10.74; Cu -1.28 -3.63 -10.74; Cu -2.52 2.92 -10.74; Cu 2.53 2.91 -10.74; Cu 1.24 -3.65 -10.75; Cu -3.80 0.75 -10.75; Cu 1.23 -0.80 11.84; Cu 0.06 1.47 11.84; Cu -1.32 -0.68 11.84; Cu 5.05 -1.46 -10.73; Cu 2.47 1.44 11.85; Cu 0.00 -2.87 11.85; Cu -2.49 1.43 11.85; C -6.73 1.96 10.03; Cu 3.73 -0.80 11.93; Cu -2.57 -2.83 11.93; Cu -1.18 3.64 11.93; Cu 2.57 -3.03 11.91; Cu 1.33 3.74 11.91; Cu -3.91 -0.71 11.91; Cu -5.06 1.46 11.86"}, "run_times": ["relaxations with the learned potential PET-MAD, which propose the guest's sites, 4 runs (108 to 163 atoms): 159 to 709 s each on 16 vCPUs (AMD EPYC, Intel Xeon).", "r²SCAN relaxation, 30 runs (108 to 164 atoms): 95 to 1,512 s each on 8 vCPUs (AMD EPYC, Intel Xeon).", "r²SCAN single point, with a search for lower electronic states, in the DFT code (108 atoms): 354 s on 16 vCPUs (AMD EPYC).", "r²SCAN single point, with a search for lower electronic states, in the DFT code, 22 runs (108 to 164 atoms): 35 to 110 s each on one H100.", "PBEsol stresses of the perfect crystal, for its lattice, in the DFT code (1 atoms): 4 s on 16 vCPUs (AMD EPYC).", "PBEsol single point, with a search for lower electronic states, in the DFT code, 2 runs (108 to 109 atoms): 428 to 485 s each on 8 vCPUs (AMD EPYC, Intel Xeon).", "RPBE stresses of the perfect crystal, for its lattice, in the DFT code (1 atoms): 5 s on 16 vCPUs (AMD EPYC).", "RPBE single point, with a search for lower electronic states, in the DFT code, 2 runs (108 to 109 atoms): 426 to 1,789 s each on 8 vCPUs (AMD EPYC, Intel Xeon).", "r²SCAN single point, with a search for lower electronic states, in the DFT code, 2 runs (163 atoms): 42 to 86 s each on one H200.", "PBEsol single point, with a search for lower electronic states, in the DFT code, 4 runs (164 atoms): 34 to 87 s each on one H100.", "PBEsol single point, with a search for lower electronic states, in the DFT code, 2 runs (163 atoms): 23 to 76 s each on one H200.", "RPBE single point, with a search for lower electronic states, in the DFT code, 4 runs (164 atoms): 28 to 89 s each on one H100.", "RPBE single point, with a search for lower electronic states, in the DFT code, 2 runs (163 atoms): 25 to 63 s each on one H200.", "r²SCAN relaxation (163 atoms): 30 s on one H200.", "r²SCAN relaxation, 8 runs (163 to 164 atoms): 20 to 39 s each on one H100.", "r²SCAN relaxation (162 atoms): 320 s on 16 vCPUs (AMD EPYC)."]}